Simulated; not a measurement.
{"title": "Dissociative adsorption, on bare Al(111): B₂H₆ dissociates at its B–H bond", "sort": "dissociative adsorption", "process": "Steps of this sort occur in chemical vapour and atomic layer deposition. These molecules and this surface are one of many combinations that were calculated for comparison, and need not be a working process.", "equation": "B₂H₆ → H* + B₂H₅*", "notation": "A star marks what is bound to the surface.", "surface": "bare Al(111)", "molecules": ["B₂H₆, diborane"], "series": [{"series": "on several surfaces: B₂H₆ dissociates at its B–H bond", "what_changes": "the surface", "here": "bare Al(111)"}], "method": {"slab": "The slab was cut from the bulk crystal, with 4 atomic layers. The lowest 2 are held at the bulk's places. The cell has r²SCAN+rVV10's own lattice constants. For this record DFT relaxed all but the 32 held atoms of the slab's 64 (Al₆₄), in a periodic cell of 11.28 by 11.28 Å at 120° (1.10 nm²) that is 25 Å high.", "dft": "Plane-wave PAW DFT in our DFT code, with a cutoff of 510 eV (around which the plane waves fade out), a 3×3 mesh of k-points centred on Γ, Gaussian smearing of 0.2 eV and a dipole correction. Each gas is one molecule in a box, at the same cutoff. Structures were converged on r²SCAN+rVV10's own forces, to 0.03 eV/Å unless a doubt says otherwise, by our optimiser, in which a learned potential only chooses the next point. Each energy is then a single point with a search for lower electronic states, magnetic ones included. The values in rev-vdW-DF2 and RPBE are such single points on r²SCAN+rVV10's structures, and not those methods' own minima or saddles. RPBE has no dispersion term, so can put a state that dispersion binds, as it does a large adsorbed molecule, far too high.", "search": "Paths were searched with the potential PET-MAD (PET-MAD-S 1.6, learned from r²SCAN without spin), with D3(BJ) added. From 2 choices of reacting atoms it relaxed 213 poses with the bonds half made, tried to climb from 29 of them to saddles, and drove the bonds from 52 other starts, and found 1 path. The choices were of these sorts: over one Al atom; with the molecule's B brought to an Al atom bonded to nine Al, and its H to an Al atom bonded to nine Al. A second learned potential made 88 further searches for saddles and relaxed 200 poses of the adsorbed gas. One of the lowest paths was then tried in DFT. Each saddle has a negative curvature in DFT, and was followed down on both sides. A lower path, or another reaction altogether, may exist. Any barrier between the gas and the path's start wasn't searched for in DFT.", "zero_point_terms": "They are harmonic, from the vibrations of 10 atoms at and around the reacting bonds, with all the others held. Each is for r²SCAN+rVV10's own states, and needn't suit a method whose value is between others.", "warnings": "The optimiser's points go through the program's interface for dynamics, which can warn of a trajectory's energy whenever the search jumps to an unrelated structure. A real change of electronic state at a given structure shows against its single point, and is then listed as a doubt."}, "known_errors": ["This sort of step missed our check against measurements. Against 10 barriers from the gas to the dissociation of H₂, CH₄ and NH₃ on elemental metals, derived from experiments, r²SCAN+rVV10 was off by 0.34 eV on average (55% of their mean size), and too low in 9. Of 24 differences over 0.3 eV between those cases, r²SCAN+rVV10 had the right sign in 24, and was off by 0.26 eV (35%) on average. Most of the references are for a rigid face, where ours relaxes. That of H₂ on Ru is on the way in from the gas, where ours is a later saddle. No precursor was checked.", "In 97 random steps of this kind, searched with one potential, a second search with twice the tries found a path more than 0.1 eV lower, or one with no barrier, in 16, where barriers averaged 0.9 eV. Three slower ones hadn't ended, and neither search can find a mechanism that wasn't among its routes.", "On our structures, mostly of non-metals, VASP's single points repeated 133 of r²SCAN+rVV10's barriers to 0.008 eV on average (1% of their mean size), and 159 reaction energies to 0.012 eV (1%). A finer k-mesh moved such values by under 0.01 eV on average (under 1%), and by 0.17 eV at most.", "Energies are electronic ones, extrapolated to no smearing, with no zero-point, thermal or entropy terms and no spin–orbit coupling. They hold for this slab and coverage, and the slab's size wasn't varied for this case."], "reacting_bonds": {"site_and_mechanism": "with the molecule's B brought to an Al atom bonded to nine Al, and its H to an Al atom bonded to nine Al", "bonds_to_break": ["B65–H66"], "pairs_that_the_search_drew_together": ["B65–Al51", "H66–Al52"]}, "outcome": "One saddle was found on the path.", "values": [{"quantity": "barrier", "definition": "The energy of the saddle less that of the path's start.", "eV": {"r²SCAN+rVV10": 1.1, "rev-vdW-DF2": 1.06, "RPBE": 1.25}, "agreement": "The slab's 2 methods with dispersion span 0.04 eV, or 4% of r²SCAN+rVV10's value.", "zero_point_term_to_add_eV": {"r²SCAN+rVV10": -0.18}}, {"quantity": "saddle's energy from the gas", "definition": "The energy of the saddle less that of the reactants apart. It's negative where the saddle lies below the gas's level.", "eV": {"r²SCAN+rVV10": 0.9, "rev-vdW-DF2": 0.84, "RPBE": 1.36}, "agreement": "The slab's 2 methods with dispersion agree on the sign, and span 0.06 eV, or 7% of r²SCAN+rVV10's value. RPBE, without dispersion, has the same sign as r²SCAN+rVV10.", "zero_point_term_to_add_eV": {"r²SCAN+rVV10": -0.16}}, {"quantity": "reverse barrier", "definition": "The energy of the saddle less that of the path's end.", "eV": {"r²SCAN+rVV10": 0.3, "rev-vdW-DF2": 0.3, "RPBE": 0.29}, "agreement": "The slab's 2 methods with dispersion span 0.00 eV, or 0% of r²SCAN+rVV10's value.", "zero_point_term_to_add_eV": {"r²SCAN+rVV10": -0.06}}, {"quantity": "largest rise", "definition": "Each method's own largest rise from one state to a later one, between the reactants and the products, among the states that it calculated. In r²SCAN+rVV10 it's from the path's start to the saddle.", "eV": {"r²SCAN+rVV10": 1.1, "rev-vdW-DF2": 1.06, "RPBE": 1.36}, "agreement": "The slab's 2 methods with dispersion span 0.04 eV, or 4% of r²SCAN+rVV10's value.", "zero_point_term_to_add_eV": {"r²SCAN+rVV10": -0.18}}, {"quantity": "adsorption energy", "definition": "The energy of the path's start less that of the reactants apart. It's negative where the gas binds, before it reacts. Only places near the reacting sites were searched.", "eV": {"r²SCAN+rVV10": -0.2, "rev-vdW-DF2": -0.22, "RPBE": 0.11}, "agreement": "The slab's 2 methods with dispersion agree on the sign, and span 0.02 eV, or 10% of r²SCAN+rVV10's value. RPBE, without dispersion, has the opposite sign to r²SCAN+rVV10.", "zero_point_term_to_add_eV": {"r²SCAN+rVV10": 0.02}}, {"quantity": "reaction energy", "definition": "The energy of the path's end less that of the reactants apart. It's negative where the step releases energy. The product is the minimum in which this path ends, and may not be the lowest.", "eV": {"r²SCAN+rVV10": 0.59, "rev-vdW-DF2": 0.54, "RPBE": 1.07}, "agreement": "The slab's 2 methods with dispersion agree on the sign, and span 0.05 eV, or 8% of r²SCAN+rVV10's value. RPBE, without dispersion, has the same sign as r²SCAN+rVV10.", "zero_point_term_to_add_eV": {"r²SCAN+rVV10": -0.1}}], "rate_constants": {"about": "log₁₀ of rates in s⁻¹ over one saddle at one site, by harmonic transition-state theory. Each takes its method's energies, and r²SCAN+rVV10's quantum vibrations of the atoms that the zero-point terms cover, with those under 50 cm⁻¹ raised to that. The spread is that of the methods with dispersion. It isn't the whole error, since tunnelling, other paths, anharmonic motion and the other atoms' entropy are left out. None is given where a barrier is too low for the theory, or from a molecule that the method binds by under 3kT. They haven't been checked against measurements, and aren't rates of growth or etching.", "tables": [{"of": "From the gas over the saddle. It's for a free site and an ideal gas at 1 Torr, and holds while adsorbed molecules mostly desorb again. None is given where they would mostly fill the site.", "rates": [{"celsius": 100, "log10_per_second": {"r²SCAN+rVV10": -7.9, "rev-vdW-DF2": -7.1, "RPBE": -14.2}, "spread_in_decades": 0.8}, {"celsius": 200, "log10_per_second": {"r²SCAN+rVV10": -5.7, "rev-vdW-DF2": -5.0, "RPBE": -10.6}, "spread_in_decades": 0.7}, {"celsius": 300, "log10_per_second": {"r²SCAN+rVV10": -4.2, "rev-vdW-DF2": -3.6, "RPBE": -8.3}, "spread_in_decades": 0.6}, {"celsius": 400, "log10_per_second": {"r²SCAN+rVV10": -3.1, "rev-vdW-DF2": -2.6, "RPBE": -6.5}, "spread_in_decades": 0.5}]}, {"of": "From the path's start over the saddle. The molecule can desorb instead, so this doesn't rank gases by how readily they react.", "rates": [{"celsius": 100, "log10_per_second": {"r²SCAN+rVV10": -0.8, "rev-vdW-DF2": -0.3, "RPBE": null}, "spread_in_decades": 0.5}, {"celsius": 200, "log10_per_second": {"r²SCAN+rVV10": 1.9, "rev-vdW-DF2": 2.3, "RPBE": null}, "spread_in_decades": 0.4}, {"celsius": 300, "log10_per_second": {"r²SCAN+rVV10": 3.6, "rev-vdW-DF2": 3.9, "RPBE": null}, "spread_in_decades": 0.3}, {"celsius": 400, "log10_per_second": {"r²SCAN+rVV10": 4.8, "rev-vdW-DF2": 5.1, "RPBE": null}, "spread_in_decades": 0.3}]}, {"of": "Backwards from the path's end over the saddle.", "rates": [{"celsius": 100, "log10_per_second": {"r²SCAN+rVV10": 9.5, "rev-vdW-DF2": 9.5, "RPBE": 9.7}, "spread_in_decades": 0.0}, {"celsius": 200, "log10_per_second": {"r²SCAN+rVV10": 10.2, "rev-vdW-DF2": 10.3, "RPBE": 10.4}, "spread_in_decades": 0.1}, {"celsius": 300, "log10_per_second": {"r²SCAN+rVV10": 10.7, "rev-vdW-DF2": 10.8, "RPBE": 10.9}, "spread_in_decades": 0.1}, {"celsius": 400, "log10_per_second": {"r²SCAN+rVV10": 11.1, "rev-vdW-DF2": 11.1, "RPBE": 11.2}, "spread_in_decades": 0.0}]}]}, "notes": ["A separate search over sites and conformers found no product of this equation alone that lies more than 0.05 eV below this path's."], "states": {"about": "All of these are r²SCAN+rVV10's, unless a key names another method. An atom's number is its place in the cell, and a bonded neighbour is any atom within about 1.3 times the sum of the covalent radii, which at a saddle can be a mere contact. Energies count from the surface before the step, with any arriving gas far away. An imaginary wavenumber is from DFT's curvature along a direction that the optimiser's model gave, so its size is a lower limit. Stiff vibrations are the harmonic ones above 1300 cm⁻¹, of the atoms around the reacting bonds alone. Bader's charges are left out where their basins were doubtful, and on a slab with covalent bonds between like atoms, where their signs can mislead. Löwdin's are on another scale, and are too positive by the electrons that their orbitals miss, as their mean shows. Where a molecule has no bound empty level, its LUMO is a state of its box. The dipole is the whole cell's, and is positive where its positive end is on top.", "in_order": [{"state": "the surface before the step", "is": "a minimum", "bonded_neighbours_Å": {"Al51": "9 Al at 2.82 to 2.83", "Al52": "9 Al at 2.82 to 2.83"}, "loewdin_charges_e": {"Al51": 0.05, "Al52": 0.05, "mean of all atoms": 0.05}, "work_function_eV": 4.14, "dipole_e_Å": 0.0}, {"state": "the arriving gas", "is": "a molecule of B₂H₆", "lengths_Å": {"B65–H66": 1.19}, "stiff_vibrations_per_cm": [1714, 1884, 2027, 2184, 2597, 2612, 2690, 2705], "bonded_neighbours_Å": {"B65": "H68 1.19, H66 1.19, H71 1.31, H67 1.31, B69 1.75", "H66": "B65 1.19"}, "bader_charges_e": {"B65": 1.89, "H66": -0.61}, "loewdin_charges_e": {"B65": -0.15, "H66": 0.07, "mean of all atoms": 0.05}, "homo_lumo_gap_eV": {"r²SCAN+rVV10": 6.54}}, {"state": "the path's start", "is": "a minimum", "energy_eV": -0.2, "lengths_Å": {"B65–H66": 1.19, "B65–Al51": 3.85, "H66–Al52": 4.22}, "stiff_vibrations_per_cm": [1684, 1863, 2008, 2155, 2584, 2600, 2675, 2690], "bonded_neighbours_Å": {"Al51": "9 Al at 2.81 to 2.83", "Al52": "9 Al at 2.82 to 2.83", "B65": "H68 1.19, H66 1.19, H67 1.31, H71 1.32, B69 1.75", "H66": "B65 1.19"}, "loewdin_charges_e": {"Al51": 0.04, "Al52": 0.06, "B65": -0.17, "H66": 0.06, "mean of all atoms": 0.05}, "work_function_eV": 4.11, "dipole_e_Å": 0.02}, {"state": "the saddle", "is": "a saddle", "energy_eV": 0.9, "lengths_Å": {"B65–H66": 1.63, "B65–Al51": 2.21, "H66–Al52": 1.83}, "imaginary_wavenumber_per_cm": 540, "stiff_vibrations_per_cm": [1523, 1693, 2057, 2178, 2559, 2586, 2655], "bonded_neighbours_Å": {"Al51": "H66 1.99, B65 2.21, 9 Al at 2.82 to 2.98", "Al52": "H66 1.83, 9 Al at 2.77 to 2.92", "B65": "H68 1.19, H71 1.34, H67 1.38, B69 1.79, Al51 2.21", "H66": "Al52 1.83, Al51 1.99"}, "loewdin_charges_e": {"Al51": 0.15, "Al52": 0.07, "B65": -0.31, "H66": -0.02, "mean of all atoms": 0.05}, "work_function_eV": 4.4, "dipole_e_Å": -0.16}, {"state": "the path's end", "is": "a minimum", "energy_eV": 0.59, "lengths_Å": {"B65–H66": 2.66, "B65–Al51": 2.17, "H66–Al52": 1.82}, "stiff_vibrations_per_cm": [1630, 1813, 1998, 2167, 2565, 2587, 2660], "bonded_neighbours_Å": {"Al51": "B65 2.17, 9 Al at 2.80 to 3.11", "Al52": "H66 1.82, 9 Al at 2.76 to 3.00", "B65": "H68 1.19, H67 1.32, H71 1.32, B69 1.76, Al51 2.17", "H66": "Al52 1.82, Al56 1.82"}, "loewdin_charges_e": {"Al51": 0.16, "Al52": 0.13, "B65": -0.33, "H66": -0.11, "mean of all atoms": 0.05}, "work_function_eV": 4.27, "dipole_e_Å": -0.08, "other_bonds_since_the_reactants": "Al56–H66 formed"}]}, "structures": {"about": "Positions in Å of the reacting groups and the atoms that hold them, with the vacuum along +z. The slab is periodic in its plane, so two bonded atoms may be printed a cell apart. The minima and saddles are r²SCAN+rVV10's.", "the path's start": "Al51 2.82 1.63 12.88; Al52 1.41 4.07 12.90; Al56 4.23 4.07 12.90; B65 2.38 0.64 16.57; H66 2.38 1.81 16.33; H67 3.12 0.02 15.68; H68 1.37 0.03 16.70; B69 3.92 -0.19 16.70; H70 3.94 -1.35 16.93; H71 3.16 0.40 17.60; H72 4.92 0.45 16.56", "the saddle": "Al51 2.80 1.61 13.09; Al52 1.38 4.12 12.94; Al56 4.29 4.11 12.82; B65 2.40 1.83 15.25; H66 2.15 3.09 14.24; H67 3.11 0.81 15.85; H68 1.30 1.76 15.69; B69 3.72 1.76 16.45; H70 3.44 1.76 17.61; H71 3.10 2.77 15.91; H72 4.85 1.78 16.08", "the path's end": "Al51 2.82 1.52 13.26; Al52 1.35 4.11 12.88; Al56 4.29 4.11 12.88; B65 2.74 1.42 15.42; H66 2.82 3.51 13.77; H67 3.35 0.35 15.88; H68 1.69 1.54 15.98; B69 4.10 1.23 16.53; H70 3.88 1.22 17.70; H71 3.59 2.29 15.93; H72 5.21 1.11 16.10"}, "run_times": ["search for the step's paths with the learned potential PET-MAD and D3(BJ) (72 atoms): 4,401 s on 16 vCPUs (AMD EPYC).", "first guesses at the step's saddles with the learned potential PET-MAD and D3(BJ) (72 atoms): 265 s on 16 vCPUs (AMD EPYC).", "searches for saddles and their ends with a learned potential, and not DFT, 2 runs (72 atoms): 12 to 243 s each on one shared H100.", "relaxations with a learned potential, and not DFT, 2 runs (72 atoms): 15 to 22 s each on one shared H100.", "checks of the proposed structures with the learned potential PET-MAD and D3(BJ), 2 runs (72 atoms): 15 to 23 s each on 8 vCPUs (AMD EPYC, Intel Xeon).", "r²SCAN+rVV10 relaxation in our DFT code, with the learned potential PET-MAD choosing the steps, 8 runs (64 to 72 atoms): 28 to 159 s each on 16 vCPUs (AMD EPYC, Intel Xeon).", "r²SCAN+rVV10 single point in our DFT code, with a search for lower electronic states, 11 runs (64 to 72 atoms): 92 to 432 s each on 16 vCPUs (AMD EPYC, AMD EPYC 9755, Intel Xeon, Intel Xeon 6975P-C).", "r²SCAN+rVV10 relaxation of a molecule in our DFT code, with the learned potential PET-MAD choosing the steps (8 atoms): 33 s on 8 vCPUs (Intel Xeon).", "r²SCAN+rVV10 single point of a molecule in our DFT code, with a search for lower electronic states (8 atoms): 34 s on 8 vCPUs (Intel Xeon).", "r²SCAN+rVV10 search for saddles and their ends in our DFT code, with the learned potential PET-MAD choosing the steps (72 atoms): 418 s on 16 vCPUs (AMD EPYC).", "search for the lowest product with the learned potential PET-MAD and D3(BJ) (72 atoms): 329 s on 16 vCPUs (AMD EPYC).", "rev-vdW-DF2 single point of a molecule in our DFT code, with a search for lower electronic states (8 atoms): 20 s on 8 vCPUs (AMD EPYC).", "RPBE single point of a molecule in our DFT code, with a search for lower electronic states (8 atoms): 12 s on 8 vCPUs (AMD EPYC).", "rev-vdW-DF2 single point in our DFT code, with a search for lower electronic states (64 atoms): 70 s on 16 vCPUs (AMD EPYC).", "RPBE single point in our DFT code, with a search for lower electronic states (64 atoms): 71 s on 16 vCPUs (AMD EPYC).", "rev-vdW-DF2 single points on 3 structures in our DFT code, with a search for lower electronic states (72 atoms): 773 s on 16 vCPUs (Intel Xeon).", "RPBE single points on 3 structures in our DFT code, with a search for lower electronic states (72 atoms): 428 s on 16 vCPUs (AMD EPYC).", "r²SCAN+rVV10 force constants by finite differences in our DFT code, 4 runs (64 to 72 atoms): 107 to 574 s each on 16 vCPUs (AMD EPYC).", "r²SCAN+rVV10 force constants by finite differences in our DFT code (8 atoms): 192 s on 8 vCPUs (AMD EPYC)."]}